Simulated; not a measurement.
{"material": "Lu₅Si₃ on InAs(001)", "family": "metallic compounds on III–V and II–VI semiconductors", "design": {"semiconductor": "InAs", "face": "(001)", "contact": "Lu5Si3"}, "name": "Lu₅Si₃ on InAs(001)", "semiconductor": "InAs", "semiconductor_face": "(001)", "contact": "Lu5Si3", "contact_structure": "relaxed from COD 7222809", "contact_space_group": "P6_3/mcm", "spin": "none, so any magnetic order is left out", "terminating_element": null, "segregated_element": null, "method": "Periodic cells of alternating semiconductor and contact, each with two interfaces and its own orientation of the contact, which takes the strain. The learned potential PET-MAD chose each cell's endings and arrangement. Our DFT code then relaxed all but the semiconductor's middle in r²SCAN (PAW, 480 eV). A barrier joins r²SCAN's Fermi level to the bulk's HSE06 band edges through the electrostatic potential in that middle, with spin–orbit coupling in the valence edge. It and the interface energy are means of the cell's two interfaces. The interface energy is against the bulk semiconductor and the strained contact, whose strain energy is the learned potential's, at the chemical potentials given, which are in the middle of any range that is left free, and against the pure element for any added atoms. That with no reservoir has each cell at the potentials that favour it least, of those that the two crystals allow. A relaxation has settled once its forces are under 0.12 eV/Å and the next step promises under 0.03 eV, or once they are under 0.35 eV/Å and two steps have gained under 0.03 eV.", "check_against_measurements": {"summary": "This method failed its comparison with measurements on such contacts. Against 47 published barriers of cleanly laid contacts on III–V crystals, nearly all pure metals and two on an antimony-covered face, it was 0.30 eV off (root mean square), and 0.19 eV too low on average. The difference between two contacts on one crystal was 0.22 eV off, which is worse than the 0.17 eV of predicting none, though the difference between two semiconductors under one metal did beat that. These compounds, the ordered alloys and interface energies are unchecked. So these values are this method's, and aren't known to be a real contact's.", "properties": {}}, "known_limit": "Where our DFT code holds a lanthanide's 4f shell in the core, it uses pslibrary's PAW files with an added f projector. That projector was set by agreement with VASP, so a repeat in VASP isn't wholly independent.", "notes": ["arsenic's chemical potential is against its layers as r²SCAN relaxed them, which lie much further apart than in grey arsenic", "the 4f electrons of Lu are held in the core, as for a trivalent atom", "every interface is clean and at 0 K; the search lets the outer 3 to 4 Å of each crystal mix, which for a reactive metal can take up most or all of the contact, as that may be only 11 Å thick", "the search is short and can miss the lowest arrangement, and the barriers have no image lowering or band bending", "the k-mesh is shifted to leave out the zone's centre, so states at a band's very edge aren't sampled; a negative barrier means that the Fermi level lies in the band, and its size is rough", "VASP supplied the band edges' small steps from the k-mesh to the true extrema, and the spin–orbit shift"], "caution": "Some of these results are doubtful; see the notes after them.", "electron_barrier_eV": -0.5, "hole_barrier_eV": 0.75, "hse06_band_gap_eV": 0.25, "interface_energy_J_per_m2": -1.08, "interface_energy_with_no_reservoir_J_per_m2": -0.29, "values_are": "means over the cells", "cells_without_a_result": 0, "barrier_standard_error_eV": 0.14, "barrier_standard_error_is": "from the 0.14 eV by which such a contact's cells usually scatter", "chemical_potentials_against_the_elements_eV": {"In": -0.39, "As": -0.39, "Lu": -0.64, "Si": -1.06}, "cells": [{"contact_face": "(10-10)", "contact_strains_percent": [5.5, 5.4], "area_angstrom2": 111.9, "formula": "As55In47Lu39Si16", "electron_barrier_eV": -0.5, "hole_barrier_eV": 0.75, "interface_energy_J_per_m2": -1.08, "rough_electron_barriers_at_the_semiconductors_upper_and_lower_faces_from_the_field_in_its_middle_eV": [-0.59, -0.41], "k_mesh": [4, 2, 1], "largest_force_eV_per_angstrom": 0.031, "relaxation_settled": true, "thickest_mixed_layer_angstrom": 5.1, "contact_atoms": 55, "contact_atoms_over_3.6_angstrom_from_the_semiconductors": 21, "structure_from_the_learned_potential": {"lattice_angstrom": [[8.638, 0.0, 0.0], [0.0, 12.957, 0.0], [0.094, -1.665, 36.933]], "species": ["Si", "Si", "Lu", "Lu", "Si", "Lu", "Si", "Lu", "As", "As", "As", "In", "As", "Lu", "Lu", "Lu", "Lu", "Lu", "As", "Lu", "As", "As", "In", "As", "In", "As", "Lu", "In", "Lu", "As", "In", "As", "As", "In", "In", "In", "In", "In", "In", "As", "As", "As", "As", "As", "As", "In", "In", "In", "In", "In", "In", "As", "As", "As", "As", "As", "As", "In", "In", "In", "In", "In", "In", "As", "As", "As", "As", "As", "As", "In", "In", "In", "In", "In", "In", "As", "As", "As", "As", "As", "As", "In", "In", "In", "In", "In", "In", "As", "As", "As", "As", "As", "As", "In", "In", "In", "In", "In", "In", "As", "As", "As", "As", "As", "As", "In", "In", "In", "In", "In", "In", "As", "As", "As", "As", "Lu", "Lu", "Lu", "Lu", "Lu", "As", "Lu", "Lu", "As", "As", "Si", "Si", "Lu", "Lu", "Lu", "Lu", "Si", "Si", "Lu", "Lu", "Lu", "Lu", "Lu", "Lu", "Lu", "Lu", "Si", "Si", "Si", "Si", "Si", "Si", "Si", "Si", "Lu", "Lu", "Lu", "Lu", "Lu", "Lu", "Lu", "Lu"], "cartesian_positions_angstrom": [[1.067, 4.014, -15.769], [2.929, 7.792, -15.373], [4.231, 10.613, -15.428], [0.02, 1.112, -15.475], [2.81, 0.393, -15.684], [3.938, 3.695, -15.461], [1.377, 11.328, -15.494], [-0.005, 6.747, -15.201], [6.146, 2.068, -15.226], [6.819, 9.078, -15.056], [6.0, 5.589, -15.179], [7.98, 11.208, -13.669], [2.522, 6.601, -13.312], [5.229, 7.572, -13.381], [5.889, 0.368, -12.934], [1.526, 3.899, -12.983], [6.661, 3.924, -13.146], [1.876, 9.337, -12.904], [4.136, 11.01, -12.792], [2.22, 0.17, -12.827], [8.529, 1.707, -12.676], [3.953, 2.515, -12.726], [8.27, 6.559, -12.046], [5.694, 5.855, -11.164], [6.552, 8.731, -10.69], [1.009, 4.772, -10.378], [3.143, 6.505, -10.445], [6.689, 2.398, -10.445], [4.093, 10.968, -10.147], [6.406, 12.683, -9.994], [3.054, 2.905, -10.156], [2.184, 8.997, -10.029], [2.294, 0.254, -9.883], [8.539, 8.626, -8.57], [0.04, 12.874, -8.426], [5.14, 4.354, -8.634], [4.692, 8.6, -8.329], [8.085, 4.311, -8.234], [4.46, 0.287, -8.146], [4.347, 2.425, -6.772], [4.283, 6.393, -7.009], [4.312, 10.847, -6.917], [0.003, 2.103, -6.895], [-0.009, 6.534, -6.893], [0.001, 10.728, -6.906], [6.478, 10.797, -5.344], [6.478, 2.16, -5.344], [6.478, 6.478, -5.344], [2.16, 10.797, -5.344], [2.16, 2.16, -5.344], [2.16, 6.478, -5.344], [6.478, 0.0, -3.818], [6.478, 4.319, -3.818], [6.478, 8.638, -3.818], [2.16, 0.0, -3.818], [2.16, 4.319, -3.818], [2.16, 8.638, -3.818], [0.0, 8.638, -2.29], [0.0, 0.0, -2.29], [0.0, 4.319, -2.29], [4.319, 8.638, -2.29], [4.319, 0.0, -2.29], [4.319, 4.319, -2.29], [0.0, 10.797, -0.764], [0.0, 2.16, -0.764], [0.0, 6.478, -0.764], [4.319, 10.797, -0.764], [4.319, 2.16, -0.764], [4.319, 6.478, -0.764], [2.16, 6.478, 0.764], [2.16, 10.797, 0.764], [2.16, 2.16, 0.764], [6.478, 6.478, 0.764], [6.478, 10.797, 0.764], [6.478, 2.16, 0.764], [2.16, 8.638, 2.29], [2.16, 0.0, 2.29], [2.16, 4.319, 2.29], [6.478, 8.638, 2.29], [6.478, 0.0, 2.29], [6.478, 4.319, 2.29], [4.319, 4.319, 3.818], [4.319, 8.638, 3.818], [4.319, 0.0, 3.818], [0.0, 4.319, 3.818], [0.0, 8.638, 3.818], [0.0, 0.0, 3.818], [4.319, 6.478, 5.344], [4.319, 10.797, 5.344], [4.319, 2.16, 5.344], [0.0, 6.478, 5.344], [0.0, 10.797, 5.344], [0.0, 2.16, 5.344], [6.489, 2.209, 6.891], [6.455, 6.562, 6.894], [6.48, 10.875, 6.926], [2.136, 2.019, 6.775], [2.191, 6.5, 6.766], [2.163, 10.77, 6.869], [2.084, 4.248, 8.132], [2.35, 8.572, 8.357], [2.032, -0.024, 8.442], [6.409, 4.389, 8.488], [6.343, 0.117, 8.53], [6.653, 8.699, 8.564], [0.255, 7.744, 9.706], [4.094, 3.84, 9.694], [0.095, 4.774, 9.732], [4.087, 0.547, 9.998], [8.541, 12.903, 10.048], [4.433, 8.334, 10.012], [8.67, 2.675, 11.567], [3.518, 5.615, 11.768], [4.245, 11.291, 11.732], [0.756, 8.917, 12.044], [6.573, 9.711, 12.071], [6.42, 0.518, 12.281], [6.261, 4.196, 11.974], [3.087, 2.639, 12.446], [0.837, 5.87, 12.632], [6.701, 6.776, 12.722], [1.127, 11.591, 12.591], [3.369, 8.594, 12.804], [2.12, 4.197, 14.431], [2.126, 0.632, 14.066], [5.536, 2.475, 14.286], [7.359, 11.721, 14.346], [8.556, 2.573, 14.387], [4.421, 5.721, 14.509], [4.304, 11.749, 14.446], [8.423, 8.614, 14.603], [5.447, 8.898, 14.701], [7.407, 5.668, 14.742], [3.185, 8.715, 16.239], [3.189, 2.232, 16.075], [1.063, 5.746, 16.341], [0.984, 12.089, 16.081], [6.442, 10.444, 16.856], [6.343, 3.978, 16.896], [6.457, 7.233, 17.015], [6.438, 0.728, 16.584], [0.433, 8.742, 17.299], [0.302, 2.358, 17.207], [3.838, 5.79, 17.372], [3.787, 12.168, 17.143], [8.156, 5.476, 18.807], [8.093, 12.066, 18.635], [4.822, 8.934, 18.764], [4.654, 2.152, 18.602], [2.006, 7.296, 19.316], [2.016, 0.741, 18.976], [2.149, 10.501, 18.854], [2.156, 3.995, 19.068], [7.591, 9.133, 19.839], [7.367, 2.3, 19.776], [5.443, 5.864, 19.914], [5.277, 12.025, 19.612]]}, "structure_relaxed_in_r2scan": {"lattice_angstrom": [[8.638, 0.0, 0.0], [0.0, 12.957, 0.0], [0.062, -1.622, 37.023]], "species": ["Si", "Si", "Lu", "Lu", "Si", "Lu", "Si", "Lu", "As", "As", "As", "In", "As", "Lu", "Lu", "Lu", "Lu", "Lu", "As", "Lu", "As", "As", "In", "As", "In", "As", "Lu", "In", "Lu", "As", "In", "As", "As", "In", "In", "In", "In", "In", "In", "As", "As", "As", "As", "As", "As", "In", "In", "In", "In", "In", "In", "As", "As", "As", "As", "As", "As", "In", "In", "In", "In", "In", "In", "As", "As", "As", "As", "As", "As", "In", "In", "In", "In", "In", "In", "As", "As", "As", "As", "As", "As", "In", "In", "In", "In", "In", "In", "As", "As", "As", "As", "As", "As", "In", "In", "In", "In", "In", "In", "As", "As", "As", "As", "As", "As", "In", "In", "In", "In", "In", "In", "As", "As", "As", "As", "Lu", "Lu", "Lu", "Lu", "Lu", "As", "Lu", "Lu", "As", "As", "Si", "Si", "Lu", "Lu", "Lu", "Lu", "Si", "Si", "Lu", "Lu", "Lu", "Lu", "Lu", "Lu", "Lu", "Lu", "Si", "Si", "Si", "Si", "Si", "Si", "Si", "Si", "Lu", "Lu", "Lu", "Lu", "Lu", "Lu", "Lu", "Lu"], "cartesian_positions_angstrom": [[1.094, 3.999, -15.828], [2.961, 7.771, -15.436], [4.258, 10.588, -15.456], [0.04, 1.085, -15.534], [2.84, 0.399, -15.741], [3.954, 3.649, -15.505], [1.42, 11.313, -15.599], [0.035, 6.698, -15.227], [6.168, 2.084, -15.235], [6.882, 9.08, -15.054], [5.974, 5.616, -15.183], [8.003, 11.202, -13.72], [2.554, 6.615, -13.364], [5.26, 7.617, -13.372], [5.949, 0.376, -12.93], [1.53, 3.912, -12.991], [6.659, 3.938, -13.161], [1.837, 9.342, -12.976], [4.13, 10.988, -12.825], [2.224, 0.169, -12.865], [8.542, 1.711, -12.745], [3.941, 2.498, -12.739], [8.264, 6.576, -12.11], [5.707, 5.836, -11.191], [6.518, 8.697, -10.663], [1.014, 4.757, -10.378], [3.144, 6.516, -10.552], [6.546, 2.468, -10.441], [4.096, 10.942, -10.174], [6.389, 12.697, -9.986], [3.091, 2.926, -10.155], [2.131, 8.994, -10.081], [2.318, 0.276, -9.897], [8.501, 8.638, -8.607], [0.04, 12.889, -8.467], [5.13, 4.383, -8.579], [4.621, 8.571, -8.369], [8.065, 4.36, -8.23], [4.45, 0.254, -8.123], [4.34, 2.416, -6.759], [4.294, 6.404, -6.947], [4.31, 10.822, -6.896], [0.002, 2.117, -6.902], [-0.006, 6.564, -6.869], [0.004, 10.744, -6.908], [6.478, 10.797, -5.344], [6.478, 2.16, -5.344], [6.478, 6.478, -5.344], [2.16, 10.797, -5.344], [2.16, 2.16, -5.344], [2.16, 6.478, -5.344], [6.478, 0.0, -3.818], [6.478, 4.319, -3.818], [6.478, 8.638, -3.818], [2.16, 0.0, -3.818], [2.16, 4.319, -3.818], [2.16, 8.638, -3.818], [0.0, 8.638, -2.29], [0.0, 0.0, -2.29], [0.0, 4.319, -2.29], [4.319, 8.638, -2.29], [4.319, 0.0, -2.29], [4.319, 4.319, -2.29], [0.0, 10.797, -0.764], [0.0, 2.16, -0.764], [0.0, 6.478, -0.764], [4.319, 10.797, -0.764], [4.319, 2.16, -0.764], [4.319, 6.478, -0.764], [2.16, 6.478, 0.764], [2.16, 10.797, 0.764], [2.16, 2.16, 0.764], [6.478, 6.478, 0.764], [6.478, 10.797, 0.764], [6.478, 2.16, 0.764], [2.16, 8.638, 2.29], [2.16, 0.0, 2.29], [2.16, 4.319, 2.29], [6.478, 8.638, 2.29], [6.478, 0.0, 2.29], [6.478, 4.319, 2.29], [4.319, 4.319, 3.818], [4.319, 8.638, 3.818], [4.319, 0.0, 3.818], [0.0, 4.319, 3.818], [0.0, 8.638, 3.818], [0.0, 0.0, 3.818], [4.319, 6.478, 5.344], [4.319, 10.797, 5.344], [4.319, 2.16, 5.344], [0.0, 6.478, 5.344], [0.0, 10.797, 5.344], [0.0, 2.16, 5.344], [6.491, 2.171, 6.902], [6.461, 6.555, 6.876], [6.48, 10.854, 6.95], [2.136, 2.02, 6.816], [2.189, 6.48, 6.794], [2.163, 10.768, 6.904], [2.12, 4.242, 8.176], [2.356, 8.553, 8.379], [2.039, -0.03, 8.49], [6.463, 4.391, 8.402], [6.3, 0.085, 8.527], [6.596, 8.652, 8.552], [0.217, 7.711, 9.677], [4.188, 3.933, 9.713], [0.094, 4.768, 9.756], [4.077, 0.53, 10.127], [8.493, 12.974, 10.06], [4.413, 8.184, 10.082], [8.614, 2.642, 11.53], [3.546, 5.679, 11.797], [4.273, 11.214, 11.794], [0.702, 8.926, 11.993], [6.511, 9.565, 12.06], [6.316, 0.476, 12.339], [6.237, 4.168, 12.008], [3.021, 2.724, 12.337], [0.878, 5.954, 12.696], [6.738, 6.728, 12.689], [1.184, 11.562, 12.542], [3.302, 8.641, 12.847], [2.128, 4.191, 14.399], [2.149, 0.633, 13.991], [5.56, 2.484, 14.339], [7.346, 11.757, 14.388], [8.606, 2.53, 14.383], [4.408, 5.803, 14.525], [4.251, 11.687, 14.486], [8.467, 8.66, 14.621], [5.462, 8.856, 14.741], [7.406, 5.684, 14.758], [3.172, 8.731, 16.268], [3.164, 2.226, 16.024], [1.099, 5.759, 16.327], [1.016, 12.028, 16.046], [6.43, 10.451, 16.904], [6.286, 3.994, 16.9], [6.521, 7.238, 17.047], [6.482, 0.742, 16.585], [0.421, 8.838, 17.326], [0.29, 2.434, 17.227], [3.853, 5.826, 17.401], [3.782, 12.222, 17.179], [8.15, 5.481, 18.822], [8.074, 12.114, 18.655], [4.805, 8.845, 18.811], [4.645, 2.117, 18.607], [1.996, 7.331, 19.335], [1.958, 0.772, 18.981], [2.186, 10.527, 18.859], [2.176, 4.022, 19.079], [7.574, 9.141, 19.879], [7.326, 2.358, 19.852], [5.497, 5.945, 19.976], [5.29, 12.11, 19.665]]}}], "notes_on_the_results": {"notes": ["in cell 1 the two interfaces together are rich in the semiconductor's anions, as the search could choose among a face's endings and add atoms; a real contact with fewer to draw on could have another barrier", "at electron barriers under 0.11 eV the Fermi level is inside r²SCAN's own conduction band, whose electrons may hold the barrier up", "in its cell the two crystals have mixed, so the interface isn't abrupt: the barrier there is that of the mixed layer found, and not of the contact's own crystal and face, and the interface energy includes the heat of that reaction, as far as this thin cell and short search let it go", "the search could add or remove atoms at the chemical potentials given, as if from a reservoir, and the interface energy includes what that gained; had the two crystals been their only source, with pure elements left over, the same cells would give −0.29 J/m², or less if those elements reacted in turn"]}, "run_times": ["structure search with the learned potential PET-MAD (157 atoms): 632 s on 16 vCPUs (Intel Xeon).", "r²SCAN relaxation in our DFT code (157 atoms): 3,372 s on 16 vCPUs (AMD EPYC).", "r²SCAN single point in our DFT code (157 atoms): 268 s on 60 vCPUs (AMD EPYC)."]}